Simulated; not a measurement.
{"formula": "La2PtCu", "space_group": "Pmc2_1", "property": "surface energy and work function", "of": {"face": "(0 0 1)", "terminations": ["half a plane of La, with La at 0.98 Å and Pt at 2.09 Å beneath it as cut", "half a plane of La, with Cu at 1.13 Å beneath it as cut"]}, "method": {"name": "r²SCAN on a slab", "program": "dft", "known_error": "In our r²SCAN tests, work functions were 0.2 eV too low on average and up to 0.7 (37 faces of 16 crystals), and five elements' mean surface energies within 21% of measurement; compounds' are untested."}, "notes": ["The surface stress is rough: in our test on one face of a metal, it went from 0.8 to 1.9 N/m with the mesh and the thickness.", "The cut leaves half of one plane on each side, and a face that ends in a whole plane can have very different values.", "The slab's two sides differ, so its energy and stress are their means, and any pair of numbers is in the order of the terminations.", "The slab is bare and stoichiometric. A learned potential (PET-OMat) chose its cut and starting positions, from which r²SCAN relaxed it, with its middle held. A reconstruction may have been missed, and no other thickness was tried.", "The values leave out spin–orbit coupling."], "values": {"mean_surface_energy_J_per_m2": 1.08, "work_function_eV": [2.61, 2.67], "mean_tensile_surface_stress_averaged_over_directions_N_per_m": 1.1, "outer_atoms_move_out_from_slab_middle_A": [{"La": -0.2}, {"La": -0.24}]}, "structure": {"cell": {"a": 4.594, "b": 5.777, "c": 7.576}, "sites": [["La", "2a", 0, 0.1222, 0], ["La", "2b", 0.5, 0.3875, 0.3701], ["Pt", "2a", 0, 0.3783, 0.6459], ["Cu", "2b", 0.5, 0.1188, 0.7216]], "relaxed_in": "r²SCAN", "starting_structure": "a calculated one from the Open Quantum Materials Database", "slab": {"atoms": 32, "thickness_A": 15.2, "surface_cell": {"a": 4.59, "b": 11.55, "gamma": 90.0}}}, "ground_state": {"method": "r²SCAN", "program": "dft", "energy_above_hull_meV_per_atom": 13, "magnetic_order": "none"}, "notes_on_the_results": {"notes": ["The cut breaks 15.1 La–La (3.78 to 4.00 Å), 13.2 La–Cu (3.07 to 3.13 Å) and 11.3 La–Pt (3.06 to 3.16 Å) bonds per nm², for the two new faces together.", "Another cut of this face gives 1.07 J/m², as the mean of its two sides."]}, "run_times": {"this_property": ["The learned potential PET-OMat, first guess at the structure, which DFT may not use (8 atoms): 8 s on 4 vCPUs (AMD EPYC).", "The learned potential PET-OMat, screening and relaxations of candidate slabs, 4 runs (at most 112 atoms): from 44 s (1 face) to 2.3 min (13 faces) on 16 vCPUs, summing to 4.6 min.", "r²SCAN relaxation in a fixed cell, 6 runs (cell with vacuum): from 34 s (24 atoms, 40 k-points, 5 steps) to 2.6 min (48 atoms, 24 k-points, 6 steps) on 16 vCPUs, summing to 8.4 min.", "r²SCAN single point, 11 runs: from 19 s (8 atoms, 1,152 k-points) to 4.9 min (48 atoms, 48 k-points, cell with vacuum) on 16 vCPUs, summing to 16 min.", "Together these used 7.8 vCPU-hours.", "These runs were for 6 cuts of its faces together."]}}